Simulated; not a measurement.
{"formula": "Sr2CuF8", "space_group": "P-1", "property": "relaxed structure and formation energy", "method": {"name": "r²SCAN", "program": "dft", "known_error": "On oxides and halides in our tests, it missed measured formation enthalpies by 0.07 eV per atom and volumes by 1% on average. Its competing phases and elements may have used any of our builds. Put on one zero, their energies agreed within 0.13 meV per atom in nine of ten, but about one magnetic run in fifty ended in another state."}, "notes": ["DFT took every step of the relaxation. No distortion of lower symmetry was looked for, except any that an order of spins or orbitals brings, so the crystal may be unstable against one.", "The hull is built from a list of measured and predicted phases of these elements, in the same method. Most of those were relaxed by a learned potential and then loosely by DFT, which in a few left the potential's cell as it was.", "In our tests the cohesive energies of 22 transition metals missed by 0.4 eV per atom on average, and a compound carries its elements' errors in proportion.", "A label such as F1 counts that element's sites, in the structure's order.", "The formation energy is relative to fcc Sr (ferromagnetic in r²SCAN, unlike the real metal; the moments lower that metal by about 8 meV per Sr atom), fcc Cu and F₂ molecules.", "Our list of phases has no other structure of this formula, so none was compared.", "Where the moments lie on non-metals, the gap in r²SCAN can be far narrower than a hybrid functional's.", "r²SCAN can choose the wrong magnetic order, or give one to a crystal that really has none."], "caution": "Some of these results are doubtful; see the notes after them.", "values": {"formation_energy_eV_per_atom": -2.838, "energy_above_hull_meV_per_atom": 87, "cohesive_energy_eV_per_atom": 4.16, "band_gap_eV": 1.22, "gap_is_direct": false, "least_direct_gap_eV": 1.29, "density_g_per_cm3": 4.32, "volume_Å3_per_atom": 13.67, "magnetic_order": "ferromagnetic", "kind_of_order_is_decided_in_this_method": false, "net_moment_μB_per_formula_unit": 1.0, "dimensions_of_bonding": 3, "is_polar": false, "nearest_neighbours_Å": {"Cu–F": 1.75, "F–F": 1.97, "Sr–F": 2.44}, "neighbours": {"Sr": "10 F at 2.44 to 3.12 Å [1 more F at 3.42 Å]", "Cu": "6 F (2 at 1.75, 2 at 1.77 and 2 at 2.59 Å) [CuF₄ square]", "F1": "1 Cu at 1.77 Å and 2 Sr at 2.58 and 2.60 Å", "F2": "3 Sr (1 at 2.44, 1 at 2.48 and 1 at 2.52 Å) and 1 Cu at 2.59 Å", "F3": "1 F at 1.97 Å and 3 Sr (2 at 2.48 and 1 at 3.12 Å)", "F4": "1 Cu at 1.75 Å and 2 Sr at 2.71 and 2.85 Å"}, "shortest_distances_of_other_pairs_Å": {"Sr–Cu": 3.42, "Sr–Sr": 3.7}, "lowest_mixture_of_other_formulas": [{"formula": "SrCuF6", "space_group": "R-3m", "share_of_atoms": 0.727, "formation_energy_eV_per_atom": -2.431, "structure_is_from": "OQMD"}, {"formula": "SrF2", "space_group": "Fm-3m", "share_of_atoms": 0.273, "formation_energy_eV_per_atom": -4.24, "structure_is_from": "the Materials Project"}], "energy_above_that_mixture_meV_per_atom": 87, "lower_form_from_a_second_start": {"space_group": "P-1", "cell": {"a": 4.518, "b": 4.609, "c": 7.481, "alpha": 69.28, "beta": 75.89, "gamma": 83.97}, "sites": [["Sr", "2i", 0.3175, 0.3774, 0.3201], ["Cu", "1a", 0, 0, 0], ["F", "2i", 0.2479, 0.666, 0.9576], ["F", "2i", 0.2012, 0.2675, 0.7662], ["F", "2i", 0.2524, 0.779, 0.5035], ["F", "2i", 0.7457, -0.0346, 0.866]]}}, "structure": {"cell": {"a": 4.546, "b": 4.897, "c": 7.328, "alpha": 71.6, "beta": 76.77, "gamma": 82.43}, "sites": [["Sr", "2i", 0.3426, 0.4345, 0.3074], ["Cu", "1a", 0, 0, 0], ["F", "2i", 0.2304, 0.694, 0.962], ["F", "2i", 0.1874, 0.3838, 0.6692], ["F", "2i", 0.3093, 0.9198, 0.5055], ["F", "2i", 0.7576, -0.0401, 0.8575]], "relaxed_in": "r²SCAN", "before_relaxation": {"source": "a calculated one from the Alexandria database", "space_group": "P-1", "cell": {"a": 3.904, "b": 6.218, "c": 7.838, "alpha": 87.18, "beta": 77.71, "gamma": 83.44}, "sites": [["Sr", "2i", 0.3465, 0.2907, 0.3544], ["Cu", "1a", 0, 0, 0], ["F", "2i", 0.0159, 0.7539, 0.8871], ["F", "2i", 0.201, 0.4738, 0.6338], ["F", "2i", 0.2025, 0.8887, 0.4654], ["F", "2i", 0.3872, 0.0556, 0.8448]]}}, "notes_on_the_results": {"notes": ["A second start reached a lower form with another magnetic state, so the kind of order isn't decided.", "The lowest orders that were compared lie within 1 meV per magnetic atom of each other, so in this method the crystal would order only below about 10 K, if at all, unless other pairs of spins couple more strongly.", "The crystal's relaxation moved far from the starting structure.", "Through its 10 F, Sr shares faces with 1 Sr and 1 Cu, edges with 5 Sr, and corners with 2 Sr and 4 Cu. Through its 6 F, Cu shares faces with 2 Sr, and corners with 8 Sr.", "Started from a learned potential's guess instead, DFT relaxes the crystal into another form, with space group P-1 and 12.85 Å³ per atom, which is 63 meV per atom lower, and which the energy above the hull doesn't count. That form is antiferromagnetic, with moments of up to 0.59 μB within atomic spheres.", "Neighbours in that form: Sr has 11 F at 2.51 to 3.11 Å [3 more F at 3.65 to 3.74 Å]. Cu has 6 F (2 at 1.75, 2 at 1.83 and 2 at 1.88 Å) [CuF₆ octahedron, angles 85 to 95°]. F1 has 1 Cu at 1.88 Å and 2 Sr at 2.54 and 2.64 Å. F2 has 1 Cu at 1.83 Å and 3 Sr (1 at 2.67, 1 at 2.79 and 1 at 3.11 Å). F3 has 1 F at 2.47 Å and 4 Sr (1 at 2.51, 2 at 2.62 and 1 at 2.64 Å). F4 has 1 Cu at 1.75 Å and 2 Sr at 2.52 and 2.87 Å. The shortest Sr–Cu distance is 3.46 Å and Sr–Sr 3.80 Å.", "The other values and the later notes are of the crystal, and not of that form.", "The magnetic order is undecided, since the lowest states are too close to rank with confidence.", "The gap depends on the order: in r²SCAN and on the same k-points, another state, with opposed spins and no net moment, has a gap that is 0.06 eV wider.", "The band gap is indirect, from the zone-boundary point k = (0.5, 0, 0.5) to the zone-boundary point k = (0.5, 0.5, 0). Both edges of the gap belong to the minority spin. The least direct gap within one spin lies at a point near k = (0.22, 0.11, 0.39). Here k is in the reciprocal axes of the conventional cell."]}, "run_times": {"relaxation_and_ground_state": ["The learned potential PET-MAD, first guess at the structure, which DFT may not use (11 atoms): 18 s on 4 vCPUs (Intel Xeon).", "r²SCAN single point, 11 runs (11 atoms): from 9 s (48 k-points, light settings) to 21 s (60 k-points, spin-polarised) on 4 vCPUs (AMD EPYC), summing to 2.6 min.", "r²SCAN single point, 27 runs (spin-polarised): from 7 s (22 atoms, 48 k-points, light settings) to 28 s (22 atoms, 160 k-points) on 16 vCPUs (AMD EPYC), summing to 5.2 min.", "r²SCAN relaxation, 4 runs (11 atoms, spin-polarised): from 7 s (48 k-points, 2 steps) to 57 s (280 k-points, 13 steps) on 16 vCPUs (AMD EPYC), summing to 1.8 min.", "r²SCAN single point (11 atoms, 48 k-points, spin-polarised, light settings): 56 s on 4 vCPUs (AMD EPYC).", "r²SCAN single point, 8 runs (spin-polarised, light settings): from 13 s (22 atoms, 24 k-points) to 63 s (11 atoms, 108 k-points) on 16 vCPUs (AMD EPYC), summing to 3.2 min.", "r²SCAN single point with band energies, 2 runs (11 atoms, 320 k-points, spin-polarised): 20 s (bands at 250 k-points) and 22 s (bands at 82 k-points) on 16 vCPUs (AMD EPYC).", "Together these used 3.2 vCPU-hours."]}}